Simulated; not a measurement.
{"formula": "YMg3Cu2", "space_group": "P6_3/mmc", "property": "plasma frequency and Fermi velocity", "method": {"name": "r²SCAN", "program": "The DFT code and BoltzTraP2 26.3.1", "known_error": "In our tests on 28 metals, its plasma frequencies missed the measured ones by 13% in the median and were mostly too high, most of all in the magnets Fe and FeSn, at 1.7 and 2.6 times the measured."}, "notes": ["BoltzTraP2 interpolated the bands from 1232 irreducible k-points. The sums over the Fermi surface are at 300 K, without spin–orbit coupling. The plasma frequency is Drude's, unscreened. All electrons are taken to have one mean free path λ, which isn't calculated. Correlations that make electrons heavier are left out."], "values": {"plasma_frequency_eV": 4.24, "rms_fermi_velocity_1e5_m_per_s": 4.42, "resistivity_times_mean_free_path_1e-16_ohm_m2": 13.4, "lowest_plasma_frequency_eV": 4.13, "highest_plasma_frequency_eV": 4.29, "resistivity_times_mean_free_path_along_best_axis_1e-16_ohm_m2": 13.0, "resistivity_times_mean_free_path_along_worst_axis_1e-16_ohm_m2": 13.6}, "structure": {"cell": {"a": 4.598, "c": 12.744}, "sites": [["Y", "2b", 0, 0, 0.25], ["Mg", "2a", 0, 0, 0], ["Mg", "4f", "1/3", "2/3", 0.088], ["Cu", "4f", "1/3", "2/3", 0.6378]], "relaxed_in": "r²SCAN", "starting_structure": "a calculated one from the Alexandria database"}, "ground_state": {"method": "r²SCAN", "program": "dft", "energy_above_hull_meV_per_atom": 74, "magnetic_order": "none"}, "notes_on_the_results": {"notes": ["The plasma frequency is 4.29 eV in the ab plane and 4.13 along c, with a root mean square of 4.24. On their own k-mesh, these sums have 0.68 states per eV and atom at the Fermi level.", "The resistivity times λ is 13.6 × 10⁻¹⁶ Ω m² in the ab plane and 13.0 along c, with a harmonic mean of 13.4."]}, "run_times": {"this_property": ["r²SCAN single point with band energies (12 atoms, 243 k-points, bands at 42 k-points): 27 s on 4 vCPUs (Intel Xeon).", "r²SCAN single point with band energies, 9 runs (12 atoms, 243 k-points): from 7 s (bands at 220 k-points) to 23 s (bands at 616 k-points) on 16 vCPUs, summing to 2.2 min.", "BoltzTraP2, band interpolation and Boltzmann transport, 5 runs (12 atoms, 9 bands): from 6 s (42 irreducible k-points) to 17 s (1,232 irreducible k-points) on 4 vCPUs (AMD EPYC), summing to 44 s.", "Together these used 41 vCPU-minutes."]}}